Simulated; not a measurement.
{"formula": "Rh2TiSn", "space_group": "I4/mmm", "property": "relaxed structure and ground state", "method": {"name": "r²SCAN+D3", "program": "dft", "in_general": "The crystal is relaxed with density functional theory in a plane-wave PAW code, using r²SCAN+D3, with spin. That is r²SCAN, a meta-GGA functional, with the D3(BJ) correction for dispersion forces. DFT starts from a learned potential's guess (PET-MAD or PET-OMat) where that lies near the starting structure, and from the starting structure too where the guess goes far. A few collinear magnetic orders are tried wherever a moment survives, and the relaxation keeps the starting symmetry unless such an order lowers it. All this is at 0 K, for perfectly ordered crystals, without zero-point energy, spin–orbit coupling or a Hubbard U. D3 adds an attraction between pairs of atoms, whose strength goes by their elements and their numbers of neighbours. It is used with Becke–Johnson damping and without its three-body term. D4 has one, but its pair terms differ too, since they depend on charges and have other fitted numbers. In the binding between layers, chains or molecules, that difference outweighed the triples in about half of 38 crystals that we compared. For some elements the pairs' strength can change abruptly with the number of neighbours, which put steps of up to 75 meV per atom in the energies of their measured crystals as we scaled the cells. Such steps turned up with Cr, Mn, Fe, Co, Ni, Ge, Mo, Tc, Ru, Pd, In, Sn, W, Re, Tl and Pb, though seldom with some of them.", "caveats": ["Grey tin, the reference for Sn, really lies about 0.02 eV per atom below white tin, the metal (Mehl et al., arXiv:2010.07168), and r²SCAN makes that 0.13. So a metal's formation energy can be about 0.1 eV too high for each Sn atom, as our fit to measured intermetallics also finds, with a wide scatter. That changes its energy above competing phases only as far as elemental Sn is one of those competing phases."]}, "notes": ["Grey tin, the reference for Sn, really lies about 0.02 eV per atom below white tin, the metal (Mehl et al., arXiv:2010.07168), and r²SCAN makes that 0.13. So a metal's formation energy can be about 0.1 eV too high for each Sn atom, as our fit to measured intermetallics also finds, with a wide scatter. That changes its energy above competing phases only as far as elemental Sn is one of those competing phases.", "The dispersion term of r²SCAN+D3 can change abruptly with an atom's number of neighbours. As we scaled measured crystals' cells, this put steps of up to 6 meV per atom in the energies of some with Sn. We didn't check this crystal or its elements' references for such a step. One could make its cell and energy wrong."], "values": {"volume_Å3_per_atom": 15.28, "density_g_per_cm3": 10.12, "formation_energy_eV_per_atom": -0.817, "band_gap_eV": 0.0, "magnetic_order": "none"}, "structure": {"cell": {"a": 4.098, "c": 7.281}, "sites": [["Rh", "4d", 0, 0.5, 0.25], ["Ti", "2a", 0, 0, 0], ["Sn", "2b", 0, 0, 0.5]], "relaxed_in": "r²SCAN+D3", "starting_structure": "a calculated one from the Open Quantum Materials Database", "before_relaxation": {"space_group": "I4/mmm", "cell": {"a": 4.146, "c": 7.364}, "sites": [["Rh", "4d", 0, 0.5, 0.25], ["Ti", "2a", 0, 0, 0], ["Sn", "2b", 0, 0, 0.5]]}}, "notes_on_the_results": {"notes": ["Relaxed Rh₂TiSn: space group I4/mmm, 4 atoms in the primitive cell, 15.28 Å³ per atom, 10.12 g/cm³", "Neighbours: Rh has 4 Ti at 2.74 Å, 4 Sn at 2.74 Å and 4 Rh at 2.90 Å [cuboctahedron]. Ti has 8 Rh at 2.74 Å and 4 Sn at 2.90 Å [cuboctahedron]. Sn has 8 Rh at 2.74 Å and 4 Ti at 2.90 Å [cuboctahedron].", "Formation energy: −0.817 eV per atom, from fcc Rh (space group Fm-3m), ω-Ti (space group P6/mmm; r²SCAN+D3 puts this form 22 meV per atom lower than hcp Ti) and grey Sn (space group Fd-3m).", "Magnetism: no moments. No lower state came from starting with parallel or opposed spins.", "Band gap (r²SCAN+D3): none, so it is a metal. The density of states at the Fermi level, averaged over about 0.1 eV, is 0.38 per eV per atom."]}, "run_times": {"this_calculation": ["The learned potential PET-MAD, first guess at the structure, which DFT may not use (4 atoms): 10 s on 4 vCPUs (Intel Xeon).", "r²SCAN+D3 single point, 8 runs: from 5 s (4 atoms, 600 k-points, light settings) to 19 s (8 atoms, 300 k-points, spin-polarised, light settings) on 4 vCPUs (Intel Xeon), summing to 77 s.", "r²SCAN+D3 relaxation (4 atoms, 600 k-points, 6 steps): 10 s on 4 vCPUs (Intel Xeon).", "r²SCAN+D3 relaxation (4 atoms, 3,456 k-points, 5 steps): 15 s on 16 vCPUs (AMD EPYC).", "r²SCAN+D3 single point with band energies (4 atoms, 800 k-points, bands at 301 k-points): 10 s on 4 vCPUs (Intel Xeon).", "s-dftd3, D3 dispersion energies at several volumes (4 atoms): 1 s on 4 vCPUs (AMD EPYC).", "Together these used 11 vCPU-minutes."]}}